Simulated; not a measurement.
{"formula": "Sc3MgIn2", "space_group": "C2/m", "property": "altermagnetism and spin splitting", "method": {"name": "r²SCAN", "program": "dft", "known_error": "Its classing of a given order agreed with a second analysis for all 137 antiferromagnets in our tests, so it is as sure as the calculated order and structure."}, "caution": "The crystal's structure or ground state is in some doubt; see the notes after the results.", "values": {"is_altermagnet": false, "largest_spin_moment_within_a_sphere_μB": 0.27}, "structure": {"cell": {"a": 8.855, "b": 4.924, "c": 12.322, "beta": 93.01}, "sites": [["Sc", "4i", 0.0033, 0, 0.2516], ["Sc", "4i", 0.3312, 0, 0.5797], ["Sc", "4i", 0.3339, 0, 0.0802], ["Mg", "4i", 0.331, 0, 0.8313], ["In", "2a", 0, 0, 0], ["In", "2c", 0, 0, 0.5], ["In", "4i", 0.3359, 0, 0.3232]], "relaxed_in": "r²SCAN", "starting_structure": "a calculated one from the Alexandria database"}, "ground_state": {"method": "r²SCAN", "program": "dft", "energy_above_hull_meV_per_atom": 25, "magnetic_order": "antiferromagnetic"}, "notes_on_the_results": {"notes": ["In the calculated order, spins are parallel out to 3.53 Å, and opposed in all of the Sc3–Sc3 pairs at 3.63 Å and in all of the Sc2–Sc2 pairs at 3.66 Å. An element's sites are numbered as they come in the structure. The real crystal's pattern can be another.", "It isn't an altermagnet, since a translation takes one spin's atoms to the other's, which makes the two spins' bands the same at every k-point. None of the orders that were searched is one.", "The remaining notes are on the crystal's structure and ground state.", "The crystal's relaxation began in space group P-3m1 with 12 atoms in the primitive cell, and didn't keep that symmetry.", "DFT often gives a metal weak moments that the real one lacks, so this one's may not be real."]}}